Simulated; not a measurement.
{"formula": "Y6InP2Se3", "space_group": "C2/m", "property": "Bader charges", "method": {"name": "r²SCAN, with Bader's analysis of the density", "program": "our DFT code", "known_error": "In our tests on over 100 crystals, our DFT code's and VASP's mean charges of an element differed by 0.01 e in the median, and by about 0.3 e at most, in perchlorates, where our DFT code's match a calculation with all the electrons."}, "notes": ["Sites are numbered by element in the order of the structure's list, and are given only where an element's atoms differ by 0.05 e or more.", "A Bader charge is not an oxidation state: in a salt it's usually smaller, and in an alloy it also counts how the atoms share the space.", "Our own script averages the atoms' charges, and gives any maximum of the density on a bond between two like atoms of a non-metal or metalloid to those atoms.", "Electrons between the atoms, as in an electride, count as an atom's unless the density has a maximum there."], "structure": {"cell": {"a": 18.016, "b": 4.043, "c": 8.366, "beta": 103.64}, "sites": [["Y", "4i", 0.1691, 0, 0.1007], ["Y", "4i", 0.1726, 0, 0.5717], ["Y", "4i", 0.495, 0, 0.739], ["In", "2a", 0, 0, 0], ["P", "4i", 0.3315, 0, 0.6624], ["Se", "2c", 0, 0, 0.5], ["Se", "4i", 0.3329, 0, 0.1695]], "relaxed_in": "r²SCAN", "starting_structure": "a calculated one from the Alexandria database"}, "values": {"mean_charges_e": {"Y": 1.75, "In": -1.87, "P": -2.03, "Se": -1.52}, "charges_of_unlike_sites_e": {"Y1": 1.77, "Y2": 1.81, "Y3": 1.68}, "mean_basin_volumes_Å3": {"Y": 16.1, "In": 37.9, "P": 31.6, "Se": 32.8}}, "ground_state": {"method": "r²SCAN", "program": "our DFT code", "energy_above_hull_meV_per_atom": 57, "magnetic_order": "none"}, "run_times": {"this_property": ["Our DFT code, r²SCAN single point with Bader charges (12 atoms, 288 k-points): 18 s on 16 vCPUs (AMD EPYC)."]}}